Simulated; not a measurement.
{"formula": "MnPd14Bi", "space_group": "P4/mmm", "property": "magnetic ground state among collinear orders", "method": {"name": "r²SCAN", "program": "dft", "known_error": "On metals of V to Ni other than oxides and halides in our tests, it told rightly whether a magnet has a net moment or is an antiferromagnet in 82 of 96, made strong magnets' net moments 14% too large on average, and gave moments to 13 of 22 that have no magnetic order. Its competing phases and elements may have used any of our builds. Put on one zero, their energies agreed within 0.13 meV per atom in nine of ten, but about one magnetic run in fifty ended in another state."}, "notes": ["The moments are spins alone, and a site's is that within a sphere whose radius is about 0.4 of its atom's shortest bond.", "A label such as Pd1 counts that element's sites, in the structure's order.", "The values with spin–orbit coupling rest on a further run, with no atom moved and the spins started along c. All the others leave it out.", "Moments that are too large can reverse the polarisation's sign, as they do in iron.", "In our tests r²SCAN made most magnetic metals' net moments too large, a few by over half. A weak moment can be several times too large, and even a large one may not be real."], "caution": "Some of these results are doubtful; see the notes after them.", "values": {"magnetic_order": "ferromagnetic", "kind_of_order_is_decided_in_this_method": false, "net_moment_μB_per_formula_unit": 6.17, "magnetisation_T": 0.29, "site_moments_μB": {"Mn": 4.26, "Pd1": 0.15, "Pd2": 0.04, "Pd3": 0.18, "Pd4": 0.12, "Pd5": 0.14}, "spin_polarisation_at_fermi_level_percent": -22, "with_spin_orbit": {"sizes_of_spin_moments_μB": {"Mn": 4.26, "Pd": {"from": 0.02, "to": 0.16}}, "net_spin_moment_μB_per_formula_unit": 5.93}, "without_it_on_the_same_k_points": {"sizes_of_spin_moments_μB": {"Mn": 4.27, "Pd": {"from": 0.03, "to": 0.18}}, "net_spin_moment_μB_per_formula_unit": 6.1}, "list_of_orders": [{"order": "spins opposed in all of the Mn–Mn pairs at 5.61 Å and none at 7.84 Å", "energy_meV_per_magnetic_atom": -4.5}, {"order": "spins opposed in half of the Mn–Mn pairs at 5.61 Å and none at 7.84 Å", "energy_meV_per_magnetic_atom": -0.7}, {"order": "parallel spins", "energy_meV_per_magnetic_atom": 0}, {"order": "spins opposed in all of the Mn–Mn pairs at 5.61 Å and all at 7.84 Å", "energy_meV_per_magnetic_atom": 2.6}]}, "structure": {"cell": {"a": 5.614, "c": 7.843}, "sites": [["Mn", "1a", 0, 0, 0], ["Pd", "1b", 0, 0, 0.5], ["Pd", "1d", 0.5, 0.5, 0.5], ["Pd", "2e", 0, 0.5, 0.5], ["Pd", "2f", 0, 0.5, 0], ["Pd", "8r", 0.2462, 0.2462, 0.252], ["Bi", "1c", 0.5, 0.5, 0]], "relaxed_in": "r²SCAN", "starting_structure": "a calculated one from the Alexandria database"}, "ground_state": {"method": "r²SCAN", "program": "dft", "energy_above_hull_meV_per_atom": 21}, "notes_on_the_results": {"notes": ["By their coarse meshes of k-points, the list's energies can be several meV off.", "The polarisation is averaged over about 0.1 eV, and is negative since it favours the minority spin.", "The magnetic order is undecided, since the lowest states are too close to rank with confidence. One of them has opposed spins and no net moment, and the values are for another.", "This is the lowest state found from six collinear starts. The list's distances and energies, per Mn, are from rougher runs with fewer k-points, on the structure relaxed from parallel spins. With the full k-points, and relaxed only where that promised a gain, the best other state lies 1.8 meV per Mn higher. The list leaves out further states, from +4.6 up."]}}